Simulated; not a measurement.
{"material": "amorphous Sb₁₃Ge₅Te₇₆S₆", "nominal_atomic_percent": {"Ge": 5.0, "S": 6.0, "Sb": 13.0, "Te": 76.0}, "how_its_cells_were_made": "A learned potential (a NEP) cooled 6 melts of about 100 atoms (starting temperature 1200 K) at 0.7 K/ps, under 0.3 GPa, and another, PET-MAD, annealed them. VASP, in r²SCAN+rVV10 without spin, then relaxed each glass's atoms and volume at 0 K. The melts were cooled under a load, which was chosen to bring six trial glasses near their measured densities. So fast a quench leaves more disorder than a real glass has, and the composition may really crystallise or unmix.", "cell": "Number 2 of 6. One cell's values scatter about the glass's.", "atoms_in_the_cell": {"Ge": 5, "S": 6, "Sb": 14, "Te": 78}, "structure": {"method": "A learned potential's quench, last relaxed in r²SCAN+rVV10 by our DFT code.", "cubic_cell_side_angstrom": 15.332, "positions_angstrom": {"Ge": [[1.79, 14.54, 12.91], [13.63, 3.8, 14.58], [4.87, 2.52, 9.38], [2.49, 8.61, 11.59], [10.12, 6.62, 4.13]], "S": [[15.28, 10.61, 8.91], [5.83, 0.68, 10.23], [11.66, 5.15, 3.07], [0.46, 4.19, 14.14], [12.6, 5.78, 14.91], [1.07, 9.88, 12.73]], "Sb": [[5.6, 14.17, 8.63], [1.6, 2.21, 0.09], [7.37, 7.9, 1.1], [6.36, 0.94, 1.14], [6.92, 5.46, 9.62], [13.43, 12.16, 9.2], [3.79, 9.94, 6.16], [12.48, 3.01, 5.15], [0.35, 8.06, 14.29], [11.34, 4.95, 9.02], [12.71, 0.82, 8.45], [14.17, 8.53, 7.98], [9.58, 6.54, 12.71], [10.57, 5.13, 0.89]], "Te": [[10.6, 2.37, 7.22], [4.23, 9.24, 15.1], [1.35, 6.8, 10.05], [10.35, 9.75, 14.21], [4.09, 9.95, 10.1], [13.37, 3.31, 10.33], [1.4, 5.93, 5.37], [2.33, 6.9, 2.68], [2.29, 1.96, 8.9], [2.31, 12.97, 14.98], [6.53, 3.44, 7.58], [14.93, 6.25, 2.1], [10.2, 8.34, 1.54], [9.11, 4.2, 11.08], [13.51, 9.72, 15.12], [5.54, 14.27, 14.06], [10.64, 11.15, 2.04], [15.03, 11.78, 5.79], [7.51, 10.15, 14.09], [4.19, 7.1, 8.34], [1.48, 2.71, 11.47], [0.05, 4.31, 7.63], [9.23, 5.35, 6.43], [2.04, 13.56, 6.36], [14.91, 1.91, 6.29], [7.1, 10.76, 3.55], [0.29, 15.0, 2.95], [12.19, 7.5, 10.48], [8.01, 14.52, 7.06], [9.89, 9.13, 9.12], [7.18, 12.6, 10.72], [9.55, 1.22, 3.86], [6.77, 11.89, 1.03], [12.31, 0.16, 4.08], [11.19, 13.92, 14.37], [9.65, 11.77, 4.48], [10.62, 2.2, 0.3], [6.74, 2.26, 3.81], [3.53, 2.85, 3.42], [14.79, 12.44, 3.06], [2.18, 13.2, 10.72], [11.97, 2.69, 12.83], [8.49, 14.54, 2.11], [4.71, 11.89, 12.14], [14.49, 6.52, 11.9], [12.0, 14.0, 6.39], [13.4, 2.18, 1.26], [13.28, 11.16, 11.88], [3.91, 5.21, 6.3], [4.99, 4.28, 11.31], [14.79, 0.33, 13.03], [13.14, 5.68, 6.61], [13.99, 8.81, 2.43], [9.64, 13.35, 9.0], [6.4, 11.01, 6.88], [3.65, 7.13, 13.43], [1.9, 9.39, 1.39], [4.12, 3.53, 0.77], [7.9, 14.98, 12.77], [10.7, 11.94, 12.21], [15.28, 14.32, 9.25], [7.17, 8.61, 8.05], [7.22, 7.18, 5.47], [2.85, 14.81, 1.68], [13.81, 13.61, 14.74], [4.76, 8.55, 3.92], [7.77, 5.62, 2.95], [7.83, 8.28, 11.36], [7.41, 5.83, 14.49], [0.78, 3.19, 2.74], [5.83, 14.92, 4.38], [4.11, 0.53, 6.4], [3.55, 12.22, 4.45], [3.49, 1.23, 12.94], [10.9, 15.3, 10.54], [11.83, 9.72, 6.93], [0.48, 9.04, 5.53], [7.82, 2.16, 14.31]]}}, "density": {"method": "The volume that VASP's r²SCAN+rVV10 gave after the learned potential's quench.", "known_error": "It was about 4% under the measured density in 32 chalcogenide glasses and films.", "g_per_cm3": 5.63}, "thermal_conductivity": {"method": "Calculated by the harmonic theory of Allen and Feldman, in r²SCAN+rVV10 without spin, by our plane-wave PAW DFT code. That relaxed the cell's atoms again at its volume, to 0.003 eV/Å, and found its force constants by perturbation theory, at 300 eV and Γ. They were interpolated to 4×4×4 wavevectors. The long-ranged forces of the Born charges are left out in this cell, and the levels there are smeared by 0.05 eV. A mode's diffusivity sums its couplings to the others by the heat flux, and we gave that sum's delta function a Gaussian's standard deviation of 0.26 meV, which is four spacings of the lower half of the modes. The modes have Bose–Einstein statistics, and the structure is frozen at every temperature. Anharmonicity, the long free paths of sound waves, any electrons' heat and a film's interfaces are left out.", "known_error": "It usually reads low, and it failed its check on changes. For about 35 chalcogenide glasses and films at room temperature, it gave a median of about 0.75 of the measured value, and 0.6 to 1.15 for eight in ten. Most bulk selenides read about 0.7, as did Ge₂Sb₂Te₅, the best-measured film, while one laboratory's films and two Te-rich glasses mostly read high. It followed the changes among bulk Ge–Ga–Se glasses, but among like tellurides it did worse than assuming none. Other temperatures are unchecked, and many such glasses soften or crystallise below 600 K.", "at_300_k_w_per_m_k": 0.146, "along_x_y_and_z_at_300_k_w_per_m_k": [0.163, 0.122, 0.154], "by_temperature_w_per_m_k": {"100 K": 0.138, "150 K": 0.143, "200 K": 0.145, "250 K": 0.146, "300 K": 0.146, "400 K": 0.147, "500 K": 0.147, "600 K": 0.147}, "notes_on_the_results": {"cautions": ["Its response to a field was very uneven, or off by over 10% by the program's estimate, so it was run again without the field."]}}, "run_times": ["r²SCAN+rVV10 relaxation, perturbation theory with a field and Allen–Feldman sums in our DFT code (103 atoms): 3,692 s on 16 vCPUs (AMD EPYC).", "r²SCAN+rVV10 relaxation, perturbation theory and Allen–Feldman sums in our DFT code (103 atoms): 3,130 s on 16 vCPUs (AMD EPYC)."]}